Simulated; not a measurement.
{"formula": "La3BeVS7", "space_group": "P6_3", "property": "Bader charges", "method": {"name": "r²SCAN, with Bader's analysis of the density", "program": "our DFT code", "known_error": "In our tests on over 100 crystals, our DFT code's and VASP's mean charges of an element differed by 0.01 e in the median, and by about 0.3 e at most, in perchlorates, where our DFT code's match a calculation with all the electrons."}, "notes": ["Sites are numbered by element in the order of the structure's list, and are given only where an element's atoms differ by 0.05 e or more.", "A Bader charge is not an oxidation state: in a salt it's usually smaller, and in an alloy it also counts how the atoms share the space.", "Our own script averages the atoms' charges, and gives any maximum of the density on a bond between two like atoms of a non-metal or metalloid to those atoms.", "The remaining notes are on the crystal's structure and ground state.", "r²SCAN can choose the wrong magnetic order, or give one to a crystal that really has none."], "caution": "The crystal's structure or ground state is in some doubt; see the notes after the results.", "values": {"mean_charges_e": {"La": 1.95, "Be": 1.68, "V": 1.49, "S": -1.29}, "charges_of_unlike_sites_e": {"S1": -1.36, "S2": -1.2, "S3": -1.35}, "mean_basin_volumes_Å3": {"La": 21.0, "Be": 2.0, "V": 9.6, "S": 27.7}}, "structure": {"cell": {"a": 10.167, "c": 6.007}, "sites": [["La", "6c", 0.1419, 0.3908, 0], ["Be", "2b", "1/3", "2/3", 0.4137], ["V", "2a", 0, 0, 0.3001], ["S", "2b", "1/3", "2/3", 0.7634], ["S", "6c", 0.0799, 0.218, 0.5529], ["S", "6c", 0.1119, 0.5916, 0.2856]], "relaxed_in": "r²SCAN", "starting_structure": "a calculated one from the Materials Project"}, "ground_state": {"method": "r²SCAN", "program": "our DFT code", "energy_above_hull_meV_per_atom": 27, "magnetic_order": "ferromagnetic", "kind_of_order_is_decided_in_this_method": false}, "notes_on_the_results": {"notes": ["The remaining notes are on the crystal's structure and ground state.", "The magnetic order is undecided, since the lowest states are too close to rank with confidence.", "A distortion to a lower symmetry shifts atoms by up to 0.02 Å, which is averaged out in the structure that is given.", "Calculated moments can open a gap as narrow as this crystal's in one that is really a metal, as r²SCAN's do in TaSe₂, though a real gap may also be wider."]}, "run_times": {"this_property": ["Our DFT code, r²SCAN single point with Bader charges (24 atoms, 80 k-points, spin-polarised): 2.0 min on 16 vCPUs (AMD EPYC)."]}}